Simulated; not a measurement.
{"formula": "Pb2GeSbS5", "space_group": "Cmc2_1", "property": "Mössbauer parameters", "of": {"nucleus": "121Sb"}, "method": {"name": "r²SCAN+rVV10", "program": "dft", "known_error": "In our tests its isomer shifts missed 16 measured ones by 0.5 mm/s on average, and its quadrupole couplings missed 83 measured ones of various elements, three of them Sb's, by 10% in the median."}, "notes": ["The parameters are for atoms at rest. Velocities are for the γ ray of 37.13 keV. The coupling is eQVzz, for the ground level's tabulated quadrupole moment Q of −543 mb (Stone, IAEA, INDC(NDS)-0833, 2021).", "The isomer shift is against InSb, from the density at the nucleus by a straight line that is fitted to the measured shifts of 16 sites. In our tests that line put InSb itself at +0.47 mm/s, and not at zero. How well it ranks similar crystals hasn't been tested.", "Spin–orbit coupling is left out, which can move the gradients at and beside Pb and Sb. In our tests it moved some heavy elements' by next to nothing, and Bi's in Bi₂Se₃ by over half."], "caution": "Some of these results are doubtful; see the notes after them.", "values": {"sites": {"Sb": {"isomer_shift_mm_per_s": -6.82, "quadrupole_coupling_mm_per_s": 6.64, "Vzz_1e21_V_per_m2": -15.1, "asymmetry": 0.56, "Vzz_axis": "at 15° to its shortest bond (to S)"}}}, "structure": {"cell": {"a": 4.21, "b": 17.281, "c": 11.866}, "sites": [["Pb", "4a", 0, 0.1165, 0], ["Pb", "4a", 0, 0.1216, 0.3548], ["Ge", "4a", 0, 0.455, 0.0899], ["Sb", "4a", 0, 0.2043, 0.704], ["S", "4a", 0, 0.0175, 0.665], ["S", "4a", 0, 0.2868, 0.3435], ["S", "4a", 0, 0.3279, 0.0323], ["S", "4a", 0, 0.3457, 0.6793], ["S", "4a", 0, 0.4862, 0.4204]], "relaxed_in": "r²SCAN+rVV10", "starting_structure": "a calculated one from the Alexandria database"}, "ground_state": {"method": "r²SCAN+rVV10", "program": "dft", "energy_above_hull_meV_per_atom": 58, "magnetic_order": "none"}, "notes_on_the_results": {"notes": ["At Sb, a coarser mesh of k-points changes the quadrupole coupling by 0.33 mm/s.", "By Löwdin's projections, Sb's valence shell holds 1.89 s and 2.36 p electrons, of which the p orbital along the axis of Vzz holds 0.83 electrons, and the two across it 0.77 each on average. These counts move charge from anions to cations, so they compare only between sites with like neighbours, and to about 0.03 electron. In our tests an imbalance of under 0.2 electron followed the gradient poorly. In a few test crystals an s electron was worth about −19 mm/s of shift, and a p electron +1."]}, "run_times": {"this_property": ["r²SCAN+rVV10 single point with electric field gradients, 2 runs (18 atoms): 47 s (240 k-points) and 67 s (450 k-points) on 16 vCPUs (Intel Xeon).", "r²SCAN+rVV10 single point (18 atoms, 240 k-points): 38 s on 16 vCPUs (Intel Xeon).", "Together these used 41 vCPU-minutes."]}}